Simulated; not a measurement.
{"formula": "IrBi4", "space_group": "I4_1/a", "property": "electric field gradients and quadrupole couplings", "method": {"name": "r²SCAN+rVV10", "program": "dft", "known_error": "In our tests on 74 crystals, 83 quadrupole couplings of various elements lay typically 10% from the measured ones, and within 25% four times in five, though small ones can be far off."}, "notes": ["The gradients are for atoms at rest. Vzz is the tensor's principal value of largest size. A coupling is the size of eQVzz/h, for the isotope's tabulated quadrupole moment Q (Stone, IAEA, INDC(NDS)-0833, 2021, and for Bi arXiv:2503.19488). The gradients are calculated with harder PAW data than usual, which can change the gradients at elements other than Bi by about a tenth.", "Spin–orbit coupling is left out, which can move the gradients at and beside Ir and Bi. In our tests it moved some heavy elements' by next to nothing, and Bi's in Bi₂Se₃ by over half."], "caution": "Some of these results are doubtful; see the notes after them.", "structure": {"origin_choice": 2, "cell": {"a": 6.561, "c": 13.06}, "sites": [["Ir", "4a", 0, 0.25, 0.125], ["Bi", "16f", 0.1853, 0.0082, 0.2828]], "relaxed_in": "r²SCAN+rVV10", "starting_structure": "a calculated one from the Alexandria database"}, "values": {"sites": {"Ir": {"Vzz_1e21_V_per_m2": null}, "Bi": {"Vzz_1e21_V_per_m2": 9.76, "asymmetry": 0.59, "Vzz_axis": "at 86° to its shortest bond (to Ir)", "isotope": "209Bi", "quadrupole_coupling_size_MHz": 99.6, "highest_NQR_line_MHz": 16.1}}}, "ground_state": {"method": "r²SCAN+rVV10", "program": "dft", "energy_above_hull_meV_per_atom": 124, "magnetic_order": "none"}, "notes_on_the_results": {"notes": ["In 10²¹ V/m², Vzz comes out as −0.11 (asymmetry 0.00) at Ir. That isn't given as a value, since it changes much with the k-points.", "By Löwdin's projections, Bi's p orbital along the axis of Vzz holds 1.00 electrons, and the two across it 1.02 each on average. These counts move charge from anions to cations, so they compare only between sites with like neighbours, and to about 0.03 electron. In our tests an imbalance of under 0.2 electron followed the gradient poorly.", "The remaining notes are on the crystal's structure and ground state.", "Another structure of this formula, a measured one (COD 4341380) in space group R-3m, lies 58 meV per atom below the crystal."]}, "run_times": {"this_property": ["r²SCAN+rVV10 single point with electric field gradients, 2 runs (10 atoms, 800 eV cutoff): 28 s (800 k-points) and 2.7 min (1,600 k-points) on 16 vCPUs.", "r²SCAN+rVV10 single point (10 atoms, 432 k-points): 8 s on 16 vCPUs (AMD EPYC).", "Together these used 53 vCPU-minutes."]}}